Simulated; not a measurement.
{"formula": "Pt3Sn4", "space_group": "R-3m", "property": "phonon-limited electrical resistivity", "method": {"name": "Harmonic phonons and their coupling to the electrons by linear response in PBEsol, with spin–orbit coupling, and then the Boltzmann equation, whose result our own script scales to the converged plasma energy", "program": "dft", "known_error": "In our tests on 16 heavy metals it gave 0.6 to 1.3 times the measured resistivities, and typically 0.85 times."}, "notes": ["The mesh of phonons stands for a supercell 14 Å wide. The electrons' smearing of 0.4 eV, with which the phonons were calculated, can hide a weak charge-density wave. For the sums over the Fermi surface, the phonons and their coupling were interpolated onto a much denser mesh.", "The resistivity that is given without an axis is the inverse of the conductivity's mean over directions, the mean free path is a mean too, and the plasma energy a root mean square.", "The wire is a square one along the best of three directions at right angles, whose walls scatter every electron diffusely. Wires in other directions may differ: in our two tests on cubic metals, they gave up to 7% more in NiAl, and about twice as much in ReO₃.", "In our tests on 19 superconductors, which were without spin–orbit coupling, λ in PBEsol missed the value inferred from experiment by a factor of 1.4 on average.", "It's in PBEsol since we don't run r²SCAN's linear response with spin–orbit coupling."], "caution": "Some of these results are doubtful; see the notes after them.", "values": {"resistivity_300K_microohm_cm": 16, "resistivity_by_axis_300K_microohm_cm": {"a": 13, "c": 31}, "resistivity_rise_300K_percent_per_K": 0.34, "resistivity_77K_microohm_cm": 3.4, "resistivity_of_8nm_wire_along_best_of_three_axes_300K_microohm_cm": 26, "current_weighted_mean_free_path_300K_nm": 9.2, "drude_lifetime_300K_fs": 9.5, "electronic_thermal_conductivity_by_wiedemann_franz_300K_W_per_m_K": 46, "plasma_energy_eV": 5.7, "plasma_energy_by_axis_eV": {"a": 6.3, "c": 4.2}, "root_mean_square_fermi_speed_1e6_m_per_s": 0.86, "states_of_both_spins_at_fermi_level_per_eV_per_atom": 0.35, "electron_phonon_coupling_lambda": 0.47, "transport_electron_phonon_coupling": 0.44, "phonon_energy_below_which_half_of_the_transport_coupling_lies_meV": 7.8, "phonon_energy_below_which_half_of_the_resistivity_at_77K_lies_meV": 7.2}, "structure": {"cell": {"a": 4.296, "c": 27.932}, "sites": [["Pt", "3a", 0, 0, 0], ["Pt", "6c", 0, 0, 0.0985], ["Sn", "6c", 0, 0, 0.1999], ["Sn", "6c", 0, 0, 0.3799]], "relaxed_in": "r²SCAN", "starting_structure": "a calculated one from the Alexandria database"}, "ground_state": {"method": "r²SCAN", "program": "dft", "energy_above_hull_meV_per_atom": 14, "magnetic_order": "none"}, "notes_on_the_results": {"notes": ["The values aren't for the structure given, but for the one to which it relaxes again in PBEsol without spin–orbit coupling, where its volume is 1.2% smaller.", "In μΩ cm, the resistivity is 1207 times the transport coupling, λ_tr, over the square of the plasma energy in eV, times 0.99 for how fully 300 K excites the phonons, and times 0.97 for the rest: the current favours the states that scatter least, and the bands change within kT of the Fermi level. The rise with temperature and the value at 77 K are by Ziman's formula, which at 77 K lay 10 to 80% above the full Boltzmann equation in our tests.", "The mean free path isn't scaled to the converged plasma energy, and its convergence with the mesh for the Fermi surface wasn't checked. With an eighth of the points on the mesh for the Fermi surface, the resistivity comes out within 1%, and the wire's differs by under 1%. The full mesh's density of states is within 3% of the converged one. The phonons' own mesh wasn't refined. At q = (0, 0, 1.5) and q = (0.5, 0, 0.5) in the reciprocal axes of the cell that is given, where a distortion would double the primitive cell, the phonons are merely interpolated, so an instability there could be missed."]}, "run_times": {"this_property": ["PBEsol single point, 2 runs (7 atoms): 3 s (81 k-points) and 12 s (722 k-points) on 4 vCPUs (Intel Xeon).", "PBEsol relaxation (7 atoms, 338 k-points, 5 steps): 12 s on 4 vCPUs (Intel Xeon).", "PBEsol+SOC DFPT electron–phonon coupling with its ground state, Boltzmann resistivity and Eliashberg equations (7 atoms, 128 k-points, 16-point q-mesh, 3,456-point fine k- and q-mesh): 28 min on 60 vCPUs (Intel Xeon).", "Together these used 28 vCPU-hours."]}}